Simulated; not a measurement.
{"subject": "A step of wet etching: the Si–O bond of Si(OSiH₃)₃–OSiH₃, attacked in water by F⁻, with 3 further water molecules", "context": "The cluster is a free molecule that stands for one site of SiO₂, with no lattice to hold it. The etchant is met in ammonium fluoride and buffered HF. Clusters and etchants are crossed systematically, so this needn't be a workable etch, and one step's rate isn't a film's etch rate.", "cluster_smiles": "[SiH3]O[Si:1](O[SiH3])(O[SiH3])[O:2][SiH3]", "etchant_smiles": "[F-:3]", "numbered_atoms": "1 is the centre, 2 leaves it, and 3 or an atom like it attacks. Protons on N, O, S and halogens are free to move, so the names are of the starting forms.", "total_charge": -1, "method": {"search": "A learned potential (OrbMol-v2), with a correction for the solvent that we fitted to DFT, searched at random for the complexes, intermediates and saddles, with protons passing directly or by way of the other molecules. It kept only paths on which the named etchant breaks the named bond, though a water may bind the centre too, and which leave the cluster's other bonds whole. So an attack by another of the molecules, on another bond or on a capping group may be faster. Most of that search ran on a quicker network that we taught to copy the potential, which then refined the lowest. All structures are closed shells, so no path by way of radicals, or of the solid's own electrons and holes, was searched.", "structures_and_vibrations": "B3LYP-D4 in PySCF, in a C-PCM continuum of water with SMD's radii (but at least 2 Å for metals), then converged the lowest candidates, followed each saddle downhill to both its ends by relaxations in short steps, and gave the vibrations, by differences of its forces. Its basis is def2-SVP on H to F, and def2-TZVP on heavier atoms without the main groups' f functions, with diffuse functions on N, chalcogens and halogens. Every structure, vibration and energy here is from DFT or beyond. ", "energies": "Final energies are single points by PySCF, in the def2-TZVPD basis with density fitting, in SMD's continuum of water at 25 °C, with SMD18's radii for Br and I and at least 2 Å for each metal. Elements past Kr have def2's scalar-relativistic core potentials, and there is no other relativity, no spin–orbit coupling and no counterpoise correction. The second continuum is C-PCM, with 1.2 times the van der Waals radii (1.32 Å for H, and at least 2.4 Å for metals) and no surface tensions. The values in a vacuum are on the same structures. There most ions with two or more negative charges don't bind their last electrons, which only the basis holds in. CCSD(T) is a composite estimate of its basis limit in a vacuum, with ωB97M-V's solvation energy added: Hartree–Fock in quadruple zeta, MP2's correlation extrapolated from triple and quadruple zeta (both by PySCF), and Psi4's DLPNO-CCSD(T) less its local MP2 in triple zeta, with its normal cut-offs, but for a tight one on pairs and looser ones on triples. The bases are jun-cc-pV(n+d)Z for H, B to F and Al to Cl, cc-pwCVnZ for the d block, and aug-cc-pwCVnZ less its highest diffuse shell for the heavier p block, with core potentials from Cu on. The d block's outer cores and the heavier p block's d shells are correlated, and other cores are frozen. On 14 small reactions of ours, the local approximation was 0.014 eV (0.6% of their mean size) from canonical CCSD(T) on average, and at most 0.04 eV (3%), and bound every complex a little too weakly.", "charges_and_bond_orders": "Charges, Wiberg's bond orders (both in intrinsic atomic orbitals) and frontier levels are ωB97M-V's in SMD. Atoms are numbered by their lines in that point's own structure, and angles are in degrees.", "free_energies": "A free energy adds to each method's energy the zero-point and thermal terms of a rigid rotor and harmonic oscillator, with Grimme's free-rotor entropy for soft modes, at 1 mol/L. Each state is the lowest arrangement that was found for it, with no symmetry number or entropy of conformers, so values are for one bond. Changes of conformer and of hydrogen bonds, the moves of protons away from an intermediate's centre or within the reactants' and products' complexes, and a metal's uptake of water are all taken to be fast.", "barriers_and_rates": "The barrier is the largest rise in free energy along the path, from the separate reactants, their complex, or any intermediate that is reached before that rise's top. B3LYP-D4, with estimated thermal terms, judges which minima off the path are so reached. But where such a minimum seemed deep enough to raise the barrier, and its way in lay within about 30 kJ/mol of that top, ωB97M-V at 25 °C settles it for all methods. Every method's barrier is along the path that is lowest by ωB97M-V, which needn't be its own lowest. Rates are Eyring's, with no tunnelling or recrossing. The continuum is that of pure water at 25 °C at every temperature, which is a rough stand-in for a hot or concentrated bath, and its own entropy is counted in the energy. Bringing molecules together costs a gas's entropy here, so a barrier from the separate reactants probably grows too fast with temperature, by roughly 15 kJ/mol in 100 K, and these rates give no reliable activation energy."}, "known_errors": "These calculations missed their check against measurements, in every method. On 31 measured rates of molecules in water, ωB97M-V's barriers are 13 kJ/mol (17%) off on average, which is over a hundredfold in rate. It orders 49 of 53 clearly different pairs of molecules' rates rightly, but its differences are about as far off as the measured ones are large. Against 19 etch rates of Si, Ge and their compounds, each taken as one site's barrier, it's 27 kJ/mol (30%) off, and orders only 16 of 21 clear pairs rightly, so it doesn't predict selectivities. Its 22 activation energies are 30 kJ/mol (51%) too low on average. No molecule tested an oxidation, fluoride's attack on Si, or any bond of Si or Ge but Si–O, and nothing tested HfO₂, ZrO₂, a low-k film or any III–V compound but AlN. For Si–O bonds, ωB97M-V's barriers are 13 kJ/mol (19%) too high on average for four methylsiloxanes with H₃O⁺ and OH⁻, but 30 (30%) too low against six etch rates of silica. In our own tests, three new searches in place of the one, with an earlier and less thorough way of following them up, moved 102 barriers by 4 kJ/mol (6%) on average, 13 of them by over 10, and by at most 26. Converging and vibrating the structures again in a triple-zeta basis on every atom moved 21 smaller cases' barriers by 1.2 kJ/mol (1.4%) on average, and by at most 4. The forces leave out the grid's response. Adding it, on a finer grid, moved 34 structures' free energies by 0.3 kJ/mol on average (0.4% of a typical barrier), and by at most 3.", "separate_reactants": {"about": "The zero of every level is the cluster alone at 1 mol/L, and the etchant together with its waters at 1 mol/L, each in the continuum.", "cluster": {"centre": "Si3", "centre's_charge": 1.95, "centre's_neighbours": [{"atoms": "Si3–O8", "group": "O(Si), which leaves", "length_ang": 1.62, "bond_order": 0.73, "charge": -1.02, "hydrogen_bonds_accepted": 0}, {"atoms": "Si3–O2", "group": "O(Si)", "length_ang": 1.618, "bond_order": 0.73, "charge": -1.01, "hydrogen_bonds_accepted": 0, "angle_from_the_leaving_atom": 110}, {"atoms": "Si3–O4", "group": "O(Si)", "length_ang": 1.62, "bond_order": 0.73, "charge": -1.02, "hydrogen_bonds_accepted": 0, "angle_from_the_leaving_atom": 110}, {"atoms": "Si3–O6", "group": "O(Si)", "length_ang": 1.615, "bond_order": 0.74, "charge": -1.01, "hydrogen_bonds_accepted": 0, "angle_from_the_leaving_atom": 110}], "highest_filled_eV": -11.039, "lowest_empty_eV": 0.713, "imaginary_modes_counted_as_real_per_cm": ["9i"]}, "etchant_with_its_waters": {"molecules": "F⁻ + 3 H₂O", "highest_filled_eV": -11.043, "imaginary_modes_counted_as_real_per_cm": ["44i"]}}, "mechanism": "associative: the centre takes a new group, and the bond breaks afterwards", "lowest_path_found": [{"point": "the reactants' complex", "molecules": "Si₅H₁₂O₄ + F⁻ + 3 H₂O", "free_energy_at_25_C_kJ_per_mol": {"ωB97M-V": 45.6, "PBE0-D3(BJ)": 46.7, "r²SCAN-D4": 42.6, "LC-ωPBE-D3(BJ)": 48.8, "ωB97M-V in C-PCM": 50.3}, "energy_without_thermal_terms_by_ωB97M-V_kJ_per_mol": -32.7, "centre": "Si3", "centre's_charge": 1.93, "centre's_neighbours": [{"atoms": "Si3–O8", "group": "O(Si), which leaves", "length_ang": 1.622, "bond_order": 0.73, "charge": -1.0, "hydrogen_bonds_accepted": 1}, {"atoms": "Si3–O2", "group": "O(Si)", "length_ang": 1.621, "bond_order": 0.73, "charge": -1.0, "hydrogen_bonds_accepted": 1, "angle_from_the_leaving_atom": 109}, {"atoms": "Si3–O4", "group": "O(Si)", "length_ang": 1.623, "bond_order": 0.73, "charge": -1.0, "hydrogen_bonds_accepted": 1, "angle_from_the_leaving_atom": 109}, {"atoms": "Si3–O6", "group": "O(Si)", "length_ang": 1.613, "bond_order": 0.74, "charge": -1.01, "hydrogen_bonds_accepted": 0, "angle_from_the_leaving_atom": 109}], "imaginary_modes_counted_as_real_per_cm": ["6i"]}, {"point": "saddle 1", "what": "Between the two ends of its descents, Si3–F10 forms.", "unstable_mode_per_cm": "77i", "that_mode_mostly_changes": ["Si3–F10"], "free_energy_at_25_C_kJ_per_mol": {"ωB97M-V": 42.7, "PBE0-D3(BJ)": 57.9, "r²SCAN-D4": 45.0, "LC-ωPBE-D3(BJ)": 54.9, "ωB97M-V in C-PCM": 45.4}, "energy_without_thermal_terms_by_ωB97M-V_kJ_per_mol": -43.3, "note": "By ωB97M-V, with the thermal terms, it lies under a neighbouring minimum, and so is no barrier from that side.", "centre": "Si3", "centre's_charge": 1.89, "centre's_neighbours": [{"atoms": "Si3–O8", "group": "O(Si), which leaves", "length_ang": 1.652, "bond_order": 0.67, "charge": -1.02, "hydrogen_bonds_accepted": 0}, {"atoms": "Si3–O2", "group": "O(Si)", "length_ang": 1.643, "bond_order": 0.7, "charge": -0.99, "hydrogen_bonds_accepted": 1, "angle_from_the_leaving_atom": 99}, {"atoms": "Si3–O4", "group": "O(Si)", "length_ang": 1.632, "bond_order": 0.73, "charge": -1.0, "hydrogen_bonds_accepted": 0, "angle_from_the_leaving_atom": 102}, {"atoms": "Si3–O6", "group": "O(Si)", "length_ang": 1.644, "bond_order": 0.7, "charge": -1.0, "hydrogen_bonds_accepted": 1, "angle_from_the_leaving_atom": 101}, {"atoms": "Si3–F10", "group": "F", "length_ang": 2.271, "bond_order": 0.16, "charge": -0.64, "hydrogen_bonds_accepted": 1, "angle_from_the_leaving_atom": 178}]}, {"point": "intermediate 1", "what": "an adduct", "molecules": "Si₅H₁₂O₄F⁻ + 3 H₂O", "free_energy_at_25_C_kJ_per_mol": {"ωB97M-V": 27.3, "PBE0-D3(BJ)": 37.8, "r²SCAN-D4": 26.2, "LC-ωPBE-D3(BJ)": 37.6, "ωB97M-V in C-PCM": 27.4}, "energy_without_thermal_terms_by_ωB97M-V_kJ_per_mol": -63.8, "centre": "Si3", "centre's_charge": 1.88, "centre's_neighbours": [{"atoms": "Si3–O8", "group": "O(Si), which leaves", "length_ang": 1.763, "bond_order": 0.52, "charge": -1.0, "hydrogen_bonds_accepted": 1}, {"atoms": "Si3–O2", "group": "O(Si)", "length_ang": 1.684, "bond_order": 0.65, "charge": -1.0, "hydrogen_bonds_accepted": 1, "angle_from_the_leaving_atom": 91}, {"atoms": "Si3–O4", "group": "O(Si)", "length_ang": 1.67, "bond_order": 0.67, "charge": -1.0, "hydrogen_bonds_accepted": 0, "angle_from_the_leaving_atom": 91}, {"atoms": "Si3–O6", "group": "O(Si)", "length_ang": 1.666, "bond_order": 0.68, "charge": -1.01, "hydrogen_bonds_accepted": 0, "angle_from_the_leaving_atom": 91}, {"atoms": "Si3–F10", "group": "F", "length_ang": 1.749, "bond_order": 0.46, "charge": -0.63, "hydrogen_bonds_accepted": 0, "angle_from_the_leaving_atom": 179}]}, {"point": "saddle 2", "what": "Between the two ends of its descents, Si3–O8 breaks.", "unstable_mode_per_cm": "164i", "that_mode_mostly_changes": ["Si3–O8"], "free_energy_at_25_C_kJ_per_mol": {"ωB97M-V": 79.2, "PBE0-D3(BJ)": 85.6, "r²SCAN-D4": 74.1, "LC-ωPBE-D3(BJ)": 89.7, "ωB97M-V in C-PCM": 79.2}, "energy_without_thermal_terms_by_ωB97M-V_kJ_per_mol": -5.3, "centre": "Si3", "centre's_charge": 1.95, "centre's_neighbours": [{"atoms": "Si3–O8", "group": "O(Si), which leaves", "length_ang": 2.42, "bond_order": 0.17, "charge": -1.03, "hydrogen_bonds_accepted": 2}, {"atoms": "Si3–O2", "group": "O(Si)", "length_ang": 1.621, "bond_order": 0.74, "charge": -1.0, "hydrogen_bonds_accepted": 0, "angle_from_the_leaving_atom": 82}, {"atoms": "Si3–O4", "group": "O(Si)", "length_ang": 1.619, "bond_order": 0.73, "charge": -1.0, "hydrogen_bonds_accepted": 0, "angle_from_the_leaving_atom": 80}, {"atoms": "Si3–O6", "group": "O(Si)", "length_ang": 1.618, "bond_order": 0.72, "charge": -1.01, "hydrogen_bonds_accepted": 0, "angle_from_the_leaving_atom": 81}, {"atoms": "Si3–F10", "group": "F", "length_ang": 1.651, "bond_order": 0.57, "charge": -0.61, "hydrogen_bonds_accepted": 0, "angle_from_the_leaving_atom": 180}], "other_imaginary_modes_counted_as_real_per_cm": ["10i"]}, {"point": "the products' complex", "molecules": "Si₄H₁₀O₄F⁻ + SiH₄O + 2 H₂O", "free_energy_at_25_C_kJ_per_mol": {"ωB97M-V": 36.6, "PBE0-D3(BJ)": 45.0, "r²SCAN-D4": 33.8, "LC-ωPBE-D3(BJ)": 46.6, "ωB97M-V in C-PCM": 33.3}, "energy_without_thermal_terms_by_ωB97M-V_kJ_per_mol": -54.4, "centre": "Si3", "centre's_charge": 1.89, "centre's_neighbours": [{"atoms": "Si3–O8", "group": "OH(Si), which leaves", "length_ang": 3.637, "bond_order": 0, "charge": -0.9, "hydrogen_bonds_accepted": 1}, {"atoms": "Si3–O2", "group": "O(Si)", "length_ang": 1.752, "bond_order": 0.53, "charge": -1.0, "hydrogen_bonds_accepted": 1}, {"atoms": "Si3–O4", "group": "O(Si)", "length_ang": 1.67, "bond_order": 0.67, "charge": -1.01, "hydrogen_bonds_accepted": 0}, {"atoms": "Si3–O6", "group": "O(Si)", "length_ang": 1.671, "bond_order": 0.66, "charge": -1.01, "hydrogen_bonds_accepted": 0}, {"atoms": "Si3–F10", "group": "F", "length_ang": 1.765, "bond_order": 0.46, "charge": -0.64, "hydrogen_bonds_accepted": 0}, {"atoms": "Si3–O12", "group": "OH", "length_ang": 1.681, "bond_order": 0.69, "charge": -0.88, "hydrogen_bonds_accepted": 1}]}], "barrier": {"at_25_C_kJ_per_mol": {"ωB97M-V": 79.2, "PBE0-D3(BJ)": 85.6, "r²SCAN-D4": 74.1, "LC-ωPBE-D3(BJ)": 89.7, "ωB97M-V in C-PCM": 79.2}, "range_over_the_methods_kJ_per_mol": 15.6, "that_range_as_percent_of_ωB97M-V's_barrier": 20, "by_ωB97M-V_it_runs": "from the separate reactants to saddle 2", "its_parts_by_ωB97M-V_kJ_per_mol": {"energy_in_a_vacuum": -79.5, "the_continuum": 74.3, "zero_point_energy": 14.2, "thermal_enthalpy": -6.8, "minus_T_times_entropy": 77.0}, "the_same_rise_by_the_structures'_B3LYP-D4_kJ_per_mol": 95.8}, "rates": [{"celsius": 25, "barrier_by_ωB97M-V_kJ_per_mol": 79.2, "log10_of_the_rate_per_second_with_1_mol_per_L_of_etchant": {"ωB97M-V": -1.1, "PBE0-D3(BJ)": -2.2, "r²SCAN-D4": -0.2, "LC-ωPBE-D3(BJ)": -2.9, "ωB97M-V in C-PCM": -1.1}, "log10_of_the_dilute_rate_constant_from_the_separate_reactants_by_ωB97M-V_L_per_mol_s": -1.1}, {"celsius": 80, "barrier_by_ωB97M-V_kJ_per_mol": 92.1, "log10_of_the_rate_per_second_with_1_mol_per_L_of_etchant": {"ωB97M-V": -0.8, "PBE0-D3(BJ)": -1.7, "r²SCAN-D4": 0.0, "LC-ωPBE-D3(BJ)": -2.3, "ωB97M-V in C-PCM": -0.8}}], "net_reaction": {"about": "That bond's reaction with the neutral reagent, between separate molecules in the continuum with no explicit water, each at 1 mol/L but for water, which is pure. Against eight measured equilibria, ωB97M-V's net reactions are 28 kJ/mol (109%) too favourable for the four in which HF replaces a borate's OH, and 6 (47%) off on average for the rest. Against the NBS tables (Wagman et al., J. Phys. Chem. Ref. Data 11, Suppl. 2, 1982), ωB97M-V in SMD hydrates a lone HF 14 kJ/mol (43%) too weakly, and a water 4 kJ/mol (16%) too strongly, which by itself makes the side with HF too high.", "smiles": "F + [SiH3]O[Si](O[SiH3])(O[SiH3])O[SiH3] >> F[Si](O[SiH3])(O[SiH3])O[SiH3] + O[SiH3]", "free_energy_at_25_C_kJ_per_mol": {"ωB97M-V": -24.6, "PBE0-D3(BJ)": -21.9, "r²SCAN-D4": -27.3, "LC-ωPBE-D3(BJ)": -19.9, "CCSD(T)": -23.9, "ωB97M-V in C-PCM": -21.8}, "energy_without_thermal_terms_by_ωB97M-V_kJ_per_mol": -20.7}, "other_saddles_or_held_points": {"about": "These are the structures' own B3LYP-D4 energies, with no thermal terms, above the reactants' complex. None is on the paths above.", "list": [{"between": ["intermediate 1", "an adduct"], "is_a_saddle": true, "energy_kJ_per_mol": 34.7, "changing_bonds_ang": ["Si–O 2.41"]}, {"between": ["the products' complex", "an adduct"], "is_a_saddle": true, "energy_kJ_per_mol": 51.8, "changing_bonds_ang": ["Si–O 2.25"]}, {"between": ["an adduct", "an adduct"], "is_a_saddle": true, "energy_kJ_per_mol": 76.5, "changing_bonds_ang": ["O–H 1.44", "O–H 1.06", "O–H 1.17", "O–H 1.26", "O–H 1.06", "O–H 1.44"]}, {"between": ["the products' complex", "an adduct"], "is_a_saddle": true, "energy_kJ_per_mol": 79.6, "changing_bonds_ang": ["Si–O 1.86", "O–H 1.44", "O–H 1.06", "O–H 1.17", "O–H 1.26", "O–H 1.06", "O–H 1.45"]}]}, "starts_in_the_search": 9065, "series": ["Si–OSiH₃, with OH or OSiH₃ on the centre, in which what changes is the number of OSiH₃ groups on the centre", "Si–OSiH₃, with F or OSiH₃ on the centre, in which what changes is the number of OSiH₃ groups on the centre", "Si–OSiH₃, with OSiH₃ or CH₃ on the centre, in which what changes is the number of CH₃ groups on the centre", "Si–OSiH₃, with OSiH₃ or H on the centre, in which what changes is the number of H groups on the centre", "Si(OSiH₃)₃–OSiH₃ with each etchant"], "structures_ang": {"the separate cluster": ["Si -1.192 -1.717 2.276", "O -0.596 -0.362 1.550", "Si -0.119 0.371 0.189", "O 1.457 0.733 0.298", "Si 2.892 0.341 1.013", "O -0.957 1.737 -0.004", "Si -1.911 2.668 -0.976", "O -0.377 -0.610 -1.075", "Si 0.247 -1.410 -2.373", "H -0.313 -2.060 3.416", "H -2.563 -1.438 2.763", "H -1.220 -2.835 1.303", "H 3.979 0.722 0.084", "H 2.938 -1.116 1.281", "H 3.029 1.087 2.286", "H -2.137 1.975 -2.267", "H -3.203 2.896 -0.291", "H -1.230 3.962 -1.209", "H -0.202 -0.740 -3.615", "H 1.728 -1.398 -2.302", "H -0.251 -2.804 -2.345"], "the reactants' complex": ["Si -0.311 0.137 2.943", "O 0.035 0.482 1.356", "Si -0.561 0.423 -0.151", "O -0.995 -1.106 -0.481", "Si -1.891 -1.982 -1.571", "O -1.829 1.407 -0.315", "Si -3.028 2.348 0.314", "O 0.601 0.867 -1.192", "Si 1.398 2.220 -1.732", "F 2.995 -2.091 0.183", "O 3.074 0.356 1.061", "O 0.738 -2.888 1.213", "O 1.959 -1.629 -2.164", "H 0.917 -0.393 3.572", "H -1.406 -0.857 3.005", "H -0.727 1.389 3.614", "H -3.331 -1.786 -1.284", "H -1.519 -3.402 -1.400", "H -1.584 -1.523 -2.945", "H -2.958 2.304 1.794", "H -2.841 3.736 -0.164", "H -4.332 1.822 -0.149", "H 0.545 2.918 -2.721", "H 1.680 3.118 -0.588", "H 2.654 1.768 -2.365", "H 2.137 0.573 1.186", "H 3.059 -0.583 0.726", "H 0.084 -2.386 0.701", "H 1.613 -2.595 0.836", "H 2.375 -1.824 -1.280", "H 1.448 -0.820 -2.001"], "saddle 1": ["Si -2.628 -0.557 0.326", "O -1.159 -1.025 -0.298", "Si 0.395 -0.601 0.027", "O 1.019 -1.026 1.474", "Si 0.834 -0.551 3.048", "O 0.869 0.847 -0.589", "Si 0.611 2.431 -0.161", "O 1.171 -1.645 -0.991", "Si 2.660 -2.008 -1.563", "F -0.734 0.816 1.396", "O -1.872 2.469 3.047", "O 0.746 0.462 -3.507", "O -1.216 -1.547 -3.117", "H -2.774 -0.859 1.765", "H -2.988 0.839 0.003", "H -3.589 -1.429 -0.405", "H -0.522 -0.818 3.575", "H 1.782 -1.417 3.801", "H 1.239 0.852 3.280", "H 1.433 3.188 -1.144", "H -0.791 2.861 -0.344", "H 1.121 2.759 1.186", "H 3.476 -0.781 -1.744", "H 2.510 -2.696 -2.866", "H 3.366 -2.911 -0.619", "H -1.154 2.830 3.587", "H -1.425 1.840 2.423", "H 0.054 -0.234 -3.473", "H 0.911 0.659 -2.567", "H -2.099 -1.277 -3.410", "H -1.244 -1.473 -2.141"], "intermediate 1": ["Si -2.615 0.371 -0.680", "O -1.445 -0.276 0.296", "Si 0.151 -0.685 -0.049", "O 0.506 -2.044 -0.953", "Si 0.779 -3.626 -0.601", "O 1.376 0.246 0.590", "Si 2.247 0.181 1.982", "O 0.115 0.301 -1.510", "Si 0.490 -0.086 -3.057", "F 0.149 -1.664 1.401", "O -0.267 3.098 1.964", "O -1.598 0.748 2.872", "O 0.386 2.918 -0.767", "H -3.886 0.238 0.075", "H -2.389 1.806 -0.962", "H -2.738 -0.379 -1.952", "H 1.066 -4.305 -1.889", "H 1.949 -3.797 0.295", "H -0.409 -4.266 0.015", "H 3.037 -1.074 2.068", "H 1.400 0.302 3.193", "H 3.189 1.327 1.951", "H 1.891 -0.561 -3.200", "H 0.344 1.158 -3.858", "H -0.419 -1.108 -3.631", "H -0.063 2.972 1.010", "H -0.719 2.276 2.250", "H -1.565 0.252 2.025", "H -0.961 0.296 3.445", "H -0.290 3.402 -1.264", "H 0.289 1.979 -1.060"], "saddle 2": ["Si 1.741 2.556 0.764", "O 0.468 1.840 1.528", "Si -0.439 0.496 1.550", "O -1.968 0.618 1.033", "Si -3.500 0.027 1.093", "O 0.292 -0.931 1.338", "Si 1.543 -1.958 1.603", "O -0.046 0.603 -0.836", "Si -0.919 1.650 -1.707", "F -0.714 0.425 3.176", "O -1.108 -1.840 -1.228", "O 2.241 -0.192 -1.852", "O 1.306 -2.769 -2.321", "H 2.282 3.556 1.715", "H 1.322 3.255 -0.470", "H 2.792 1.560 0.457", "H -3.470 -1.451 1.208", "H -4.211 0.597 2.263", "H -4.197 0.422 -0.151", "H 2.756 -1.476 0.902", "H 1.159 -3.291 1.086", "H 1.826 -2.050 3.057", "H -2.173 1.043 -2.248", "H -0.156 2.148 -2.894", "H -1.340 2.863 -0.945", "H -0.716 -0.937 -1.045", "H -1.209 -2.243 -0.354", "H 2.891 -0.171 -1.134", "H 1.382 0.137 -1.435", "H 1.757 -1.902 -2.192", "H 0.409 -2.586 -1.963"], "the products' complex": ["Si -1.564 0.328 -2.055", "O -0.514 -0.017 -0.845", "Si 0.230 1.035 0.342", "O 1.741 0.419 -0.010", "Si 3.252 0.763 0.541", "O -0.310 2.390 -0.474", "Si -0.185 4.011 -0.234", "O 0.224 -2.501 -0.510", "Si 1.495 -2.868 0.481", "F 0.949 2.080 1.568", "O -3.091 -1.045 1.182", "O -0.697 0.316 1.545", "O -2.363 -3.378 -0.244", "H -2.768 1.054 -1.579", "H -2.001 -0.972 -2.627", "H -0.932 1.117 -3.143", "H 3.410 0.416 1.975", "H 3.602 2.191 0.341", "H 4.197 -0.064 -0.248", "H 1.229 4.461 -0.236", "H -0.831 4.435 1.033", "H -0.890 4.665 -1.364", "H 1.396 -2.174 1.789", "H 2.798 -2.532 -0.143", "H 1.430 -4.333 0.698", "H -2.237 -0.567 1.280", "H -2.866 -1.855 0.674", "H -0.534 0.674 2.430", "H -0.017 -1.536 -0.658", "H -2.740 -3.370 -1.137", "H -1.413 -3.142 -0.371"]}, "run_times": ["search by a learned potential (OrbMol-v2) plus a model of solvation (31 atoms): 837 s on 32 vCPUs (AMD EPYC).", "convergence of saddles, with the descents to their ends, by B3LYP-D4 in C-PCM water, in PySCF, 6 runs (31 atoms): 634 to 1,174 s each on 16 vCPUs (AMD EPYC, Intel Xeon).", "relaxation of the lowest candidates by B3LYP-D4 in C-PCM water, in PySCF, 3 runs (31 atoms): 529 to 613 s each on 16 vCPUs (AMD EPYC).", "vibrations by B3LYP-D4 in C-PCM water, in PySCF, 5 runs (31 atoms): 827 to 1,161 s each on 32 vCPUs (AMD EPYC, Intel Xeon).", "search by a learned potential (OrbMol-v2) plus a model of solvation, 3 runs (10 to 21 atoms): 170 to 227 s each on 16 vCPUs (AMD EPYC, Intel Xeon).", "relaxation of the lowest candidates by B3LYP-D4 in C-PCM water, in PySCF, 2 runs (17 to 21 atoms): 213 to 409 s each on 8 vCPUs (AMD EPYC).", "vibrations by B3LYP-D4 in C-PCM water, in PySCF, 2 runs (17 to 21 atoms): 227 to 614 s each on 16 vCPUs (AMD EPYC).", "relaxation of the lowest candidates by B3LYP-D4 in C-PCM water, in PySCF, 3 runs (2 to 10 atoms): 12 to 149 s each on 4 vCPUs (AMD EPYC, Intel Xeon).", "vibrations by B3LYP-D4 in C-PCM water, in PySCF, 3 runs (2 to 10 atoms): 7 to 75 s each on 4 vCPUs (AMD EPYC, Intel Xeon).", "search by a learned potential (OrbMol-v2) plus a model of solvation, 2 runs (2 to 6 atoms): 11 to 18 s each on 4 vCPUs (AMD EPYC).", "def2-TZVPD single points in PySCF, in four functionals in SMD water, and in ωB97M-V also in C-PCM and a vacuum, 5 runs (31 atoms): 663 to 1,209 s each on 8 vCPUs (AMD EPYC, Intel Xeon).", "def2-TZVPD single points in PySCF, in four functionals in SMD water, and in ωB97M-V also in C-PCM and a vacuum, 5 runs (2 to 21 atoms): 11 to 406 s each on 4 vCPUs (AMD EPYC, Intel Xeon)."]}